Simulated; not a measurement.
{"formula": "MnInCr4S8", "space_group": "F-43m", "property": "lattice thermal conductivity", "of": {"temperature_K": 600}, "method": {"name": "the phonons' Boltzmann equation with three-phonon, four-phonon and isotope scattering but none by electrons or spins, and wave-like tunnelling between branches, on forces from r²SCAN", "program": "The DFT code, phono3py 4.13 and FourPhonon 1.3, with our own scripts for the force constants", "known_error": "In our test on six metals, against the lattice's part in published calculations that have the electrons' scattering, three came within 15% and three were about 2 to 4 times too high, and four carbides and nitrides that we checked for their high values were 4 to 9 times too high."}, "notes": ["The crystal is taken as perfectly ordered, and any mixing of its elements on one kind of site, as in a solid solution, would usually lower the conductivity, and greatly if their masses differ widely.", "The conductivity is a mean over directions, for the perfect lattice as it is at 0 K, whether or not that survives to this temperature.", "The force constants were fitted to the forces in 56 randomly displaced supercells, without the long-range forces of Born charges, which need a gap.", "The forces are those of the ferrimagnetic state that was calculated, at 0 K. Heat that the spins carry is left out, and so is their scattering of phonons. That scattering would lower the lattice's part, above all where the spins are disordered.", "In r²SCAN the crystal has no gap, or one of under 0.1 eV. Heat that electrons carry, which is most of a good metal's, is left out, and so is their scattering of phonons. In our test, InAs, InSb and black phosphorus, whose calculated gaps are under 0.1 eV, came within 13% of their measured conductivities. Cu, TiC and θ-TaN came within 15% of the lattice's part in published calculations that have that scattering, but W was 4 times as high. Al was about 2 to 3.5 times as high as published even without it. TiN, HfN, TaC and NbC, which were checked for their high values, were 4 to 9 times as high as published lattice parts.", "The strongest bonds set the cubic forces' share, which says little of a loosely held atom.", "The carriers' medians are weighted by the heat that each mode carries, and that of the free path needn't be the product of the other two. These medians follow whichever modes still carry the heat, so more scattering can raise them.", "Branches are counted from the lowest at each wavevector.", "The phonons' mesh has 729 wavevectors, and a listed mode's share of the heat is that of all its equivalent wavevectors together. The modes nearest Γ also stand for the longer waves that the mesh misses, so their shares, and those of the lowest frequencies, depend on the mesh.", "Tunnelling between branches is in the conductivity, and is left out of the shares of the heat and of the medians.", "An element's sites are numbered in the order in which the structure lists them.", "The heat capacity and the diffusivity too are the vibrations' alone.", "The supercells' electrons are smeared by 0.2 eV, which weakens any anomaly that comes from the Fermi surface.", "Wavevectors q are in the reciprocal axes of the conventional cell.", "The remaining notes are on the crystal's structure and ground state.", "Without a U, r²SCAN can turn an insulating sulfide or selenide with moments into a metal, as r²SCAN did GaV₄S₈ in our tests, though most such metals had no gap in HSE06 either.", "r²SCAN can give a metal moments that are too large, or that the real one lacks, and can choose the wrong order."], "caution": "Some of these results are doubtful; see the notes after them.", "values": {"conductivity_W_per_m_K": 4.6, "isotopically_pure_conductivity_W_per_m_K": 4.6, "conductivity_in_100_nm_grains_W_per_m_K": 2.9, "frequency_below_which_heat_is_carried_in_100_nm_grains_cm-1": {"50%": 65, "90%": 177}, "percent_of_heat_by_the_lowest_three_branches_in_100_nm_grains": 72, "lattice_thermal_diffusivity_mm2_per_s": 2.2, "isochoric_heat_capacity_MJ_per_m3_K": 2.12, "heat_carriers": {"median_free_path_nm": 60, "median_speed_km_per_s": 2.9, "median_lifetime_ps": 16, "percent_of_heat_capacity_that_carries_half_the_heat": 0.61}, "frequency_below_which_heat_is_carried_cm-1": {"50%": 52, "90%": 148}, "percent_of_heat_by_frequency_cm-1": {"0 to 20": 7, "20 to 40": 34, "40 to 60": 18, "60 to 80": 20, "80 to 100": 5, "100 to 120": 2, "120 to 140": 3, "140 to 160": 5, "160 to 180": 1, "180 to 200": 2, "over 200": 4}, "percent_of_heat_by_branch": {"1": 22, "2": 32, "3": 28, "4": 1, "5": 1, "6": 1, "7 to 42": 14}, "modes_that_carry_the_most_heat": [{"branch": 3, "at": "q = (1/9, 1/9, 1/9)", "equivalent_wavevectors": 8, "frequency_cm-1": 37, "speed_km_per_s": 5.9, "lifetime_ps": 42, "percent_of_heat": 10.3}, {"branch": 3, "at": "q = (1/3, 1/9, 1/9)", "equivalent_wavevectors": 24, "frequency_cm-1": 66, "speed_km_per_s": 5.2, "lifetime_ps": 12, "percent_of_heat": 4.7}, {"branch": 2, "at": "q = (1/3, 1/9, 1/9)", "equivalent_wavevectors": 24, "frequency_cm-1": 37, "speed_km_per_s": 2.9, "lifetime_ps": 29, "percent_of_heat": 3.8}, {"branch": 3, "at": "q = (2/9, 2/9, 0)", "equivalent_wavevectors": 12, "frequency_cm-1": 58, "speed_km_per_s": 5.3, "lifetime_ps": 16, "percent_of_heat": 3.8}, {"branch": 2, "at": "q = (2/9, 2/9, 0)", "equivalent_wavevectors": 12, "frequency_cm-1": 34, "speed_km_per_s": 3.2, "lifetime_ps": 43, "percent_of_heat": 3.8}, {"branch": 2, "at": "q = (2/9, 0, 0)", "equivalent_wavevectors": 6, "frequency_cm-1": 24, "speed_km_per_s": 3.2, "lifetime_ps": 68, "percent_of_heat": 3.5}, {"branch": 1, "at": "q = (2/9, 0, 0)", "equivalent_wavevectors": 6, "frequency_cm-1": 24, "speed_km_per_s": 3.2, "lifetime_ps": 68, "percent_of_heat": 3.5}, {"branch": 2, "at": "q = (1/9, 1/9, 1/9)", "equivalent_wavevectors": 8, "frequency_cm-1": 17, "speed_km_per_s": 2.7, "lifetime_ps": 66, "percent_of_heat": 3.5}], "heat_capacity_weighted_anharmonic_linewidth_percent_of_frequency": 1.8, "cubic_forces_at_classical_thermal_displacements_percent_of_harmonic": 26, "four_phonon_percent_of_heat_carrying_phonons_scattering": 7, "tunnelling_percent_of_conductivity": 6}, "structure": {"cell": {"a": 10.21}, "sites": [["Mn", "4a", 0, 0, 0], ["In", "4c", 0.25, 0.25, 0.25], ["Cr", "16e", 0.6283, 0.6283, 0.6283], ["S", "16e", 0.3897, 0.3897, 0.3897], ["S", "16e", 0.8645, 0.8645, 0.8645]], "relaxed_in": "r²SCAN", "starting_structure": "a guess, made by putting other elements into another crystal's structure, and relaxing or resizing it with learned potentials"}, "ground_state": {"method": "r²SCAN", "program": "dft", "energy_above_hull_meV_per_atom": 11, "magnetic_order": "ferrimagnetic"}, "notes_on_the_results": {"notes": ["Its phonons live so long that scattering by electrons, which is left out, may well dominate. So the conductivity may be several times too high, and fall too fast with temperature.", "The conductivity would be 8% higher without four-phonon scattering, and 1% lower in the relaxation-time approximation.", "Our own correction for the longest sound waves, which phono3py's mesh samples poorly, gives 13% of the conductivity.", "The grains' walls are taken to scatter every phonon. The conductivity in grains includes 0.28 W/(m K) of tunnelling, which was calculated again with the walls' scattering added to the modes' widths.", "Tunnelling isn't calculated again for the mean values without four-phonon scattering and with one isotope of each element, but is held at 0.29 W/(m K).", "By the fitted force constants, the lowest optical mode at Γ is 100 cm⁻¹, with 62% of its kinetic energy on In, 22% on S (12% on S2) and 14% on Cr; and the lowest mode of the waves that double the cell, at L, is 63 cm⁻¹, moving the atoms mostly across the wavevector, with 38% of its kinetic energy on S (21% on S1 and 17% on S2), 31% on Cr and 27% on In. A mode can be low because its atoms are heavy, so these shares needn't show which atom is held most loosely.", "A separate calculation of its harmonic spectrum, by frozen waves, found no imaginary mode at its own wavevectors.", "The remaining notes are on the crystal's structure and ground state.", "The ground state's Fermi level lies about 0.8 eV above a gap of about 0.7 eV, with 1 electron between them for every 14 atoms."]}, "run_times": {"this_property": ["Drawing of randomly displaced supercells: 1 s on 4 vCPUs (AMD EPYC).", "r²SCAN single point, 60 runs (spin-polarised): from 30 s (42 atoms, 24 k-points) to 3.8 min (70 atoms, 50 k-points) on 16 vCPUs, summing to 68 min.", "phono3py and FourPhonon, phonon Boltzmann transport with three-phonon scattering and randomly sampled four-phonon processes, after a fit of force constants to given forces (14 atoms, 729 three-phonon q-points): 88 s on 16 vCPUs (AMD EPYC).", "Together these used 18 vCPU-hours."]}}